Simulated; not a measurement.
{"property": "core-level binding energies and their shifts (XPS)", "surface": "hydroxylated monoclinic HfO₂(-111), with 2.3 terminal OH and 2.3 bridging OH per nm²", "species": "What this step leaves on the surface.", "step": "First ligand exchange, on hydroxylated monoclinic HfO₂(-111), with 2.3 terminal OH and 2.3 bridging OH per nm²: Ta(NtBu)(NEt₂)₃ binds at O–H and loses NEt₂ as HNEt₂", "equation": "O–H* + Ta(NtBu)(NEt₂)₃ → O–Ta(NtBu)(NEt₂)₂* + HNEt₂", "notation": "A star marks what is bound to the surface. NtBu is tert-butylimido and NEt₂ is diethylamido.", "molecules": ["Ta(NtBu)(NEt₂)₃, (tert-butylimido)tris(diethylamido)tantalum (TBTDET)", "HNEt₂, diethylamine"], "structure_from": "r²SCAN+rVV10 in our DFT code relaxed it, after a search with a learned potential. In that functional the step's energy is -2.73 eV, where a negative one is downhill. That doesn't show that the step occurs, and the product may have lower forms.", "series": ["Core levels after a step on several surfaces: Ta(NtBu)(NEt₂)₃ binds at X–H and loses NEt₂ as HNEt₂, changing the surface", "Core levels after a step on hydroxylated monoclinic HfO₂(-111), with 2.3 terminal OH and 2.3 bridging OH per nm²: M(NtBu)(NEt₂)₃ binds at O–H and loses NEt₂ as HNEt₂, changing the central atom M", "Core levels after a step on hydroxylated monoclinic HfO₂(-111), with 2.3 terminal OH and 2.3 bridging OH per nm²: Ta(NtBu)L₃ binds at O–H and loses L as HL, changing the ligand L"], "slab": "The slab was cut from the bulk crystal, with 3 trilayers, of which the lowest is held. Water was split on it, at places that were sought with the learned potential PET-MAD and ranked in r²SCAN+rVV10. Its back has the same ending, which is held too. Here its cell has 78 O, 36 Hf, 40 H, Ta, 12 C and 3 N in all, on 1.31 nm², which makes 0.76 of the added species per nm². A terminal OH can lean over to bridge two Hf at almost no change of energy, so an adsorbate can move it. On the like face of ZrO₂ every OH is bridging.", "definition": "A binding energy is the energy that takes one electron out of that atom's core shell, with the other electrons relaxed and the nuclei held, as in the main line of an X-ray photoelectron spectrum (XPS). It counts from the clean face's vacuum level, with the substrate's own lines held where they are on the clean face, as spectra are aligned in practice. A measured spectrum counts from the sample's Fermi level, and so lies several eV lower, so it's the distances between the lines here, the substrate's included, that compare with one. A shift is this line less the other, so that a positive one is a higher binding energy. Its initial-state part is the change in the depth of the shell's Kohn–Sham level without a hole, and its final-state part is the rest, which is negative where the hole is better screened. Satellites, multiplets and vibrations are left out.", "method": "Plane-wave PAW DFT in VASP 6.6.1, in r²SCAN, HSE06 and PBEsol, all on that one structure, with a cutoff of 450 eV, real-space projectors, Gaussian smearing of 0.05 eV, the Γ point, and the Coulomb kernel cut off across the vacuum. The PAW files are O, Hf_sv_GW, H, Ta_pv, C and N_GW. Each energy is the difference of two self-consistent total energies, with and without the hole (ΔSCF). The hole is spherical and has no spin, and the rest of the core is frozen. The runs have no spin. The electron leaves the slab. Our own classical correction turns the thin slab, with a hole in every cell, into a thick solid with one hole. It treats the hole as a charge in a layered dielectric (after Komsa and Pasquarello, Phys. Rev. Lett. 110, 095505, 2013), whose permittivity is the slab's own answer to a field in r²SCAN. With a hole the bands' fillings are held, with few or no empty bands, so VASP's warnings of too few bands and of their order are expected. The energy is minimised until a step gains under 3 meV, or for at most 16 steps (twice, if those still gain over 30), in PBEsol from the ground state's orbitals, and then in each other functional from the last one's. That aims at the state which grows out of the ground state, though where the hole pulls an empty level down, electrons can drift into it. Charges are Bader's, from critic2, and count the hole's own. They're only a rough guide to a shift, since a hole makes its atom's basin swell, and the border between two atoms of one element moves easily. So a species' gain of Bader electrons overstates what the hole draws from the slab, most of all where its atom is bonded to the surface. A bond here is a distance within about 0.4 Å of the sum of two covalent radii.", "scale": "The calculation gives only differences, so each functional is made to match one measured line of each element, which no shift depends on: Ta 4f7/2 at 21.6 eV from the Fermi level in tantalum (as given by the X-Ray Data Booklet), with HSE06 made to match r²SCAN on TaCl5 gas instead; N 1s at 405.52 eV in NH3 gas (as given by Jana and Herbert, 2023); C 1s at 290.84 eV in CH4 gas (as given by Wang and Chong, 2025); Hf 4f7/2 at 14.2 eV from the Fermi level in hafnium (as given by the X-Ray Data Booklet), with HSE06 made to match r²SCAN on HfCl4 gas instead; O 1s at 539.9 eV in H2O gas (as given by Ozaki et al., 2016). ", "known_errors": "Our lab check was on OH, water and small molecules on oxides, half of them on TiO₂. r²SCAN missed 14 measured shifts between two lines of one element in one sample by 0.30 eV on average, or 11% of their mean size (HSE06 by 0.31 eV and PBEsol by 0.29 eV), and by 1.1 at most, and had the right sign in 14 of the 14 of 0.2 eV or more. It missed 4 distances between lines of unlike elements by 0.34 eV on average, or 0.16% (HSE06 by 0.26 eV and PBEsol by 0.53 eV), and by 0.5 at most. That met our own marks. It had no case like this one, with such a species on this sort of substrate, so these values' errors may be larger. A transition metal's own line in a compound is less sure: r²SCAN missed 6 measured shifts of Ti, Cr, Fe and Co between gases by 0.45 eV on average, or 18% (HSE06 by 0.30 eV). The scale of Ta and Hf is set in a metallic crystal, and carries over to other materials less well. On such scales r²SCAN's binding energies of gases were off from measurements by -0.1 to +0.1 eV for Sn, -1.2 to -0.3 eV for Ti, -1.1 to -0.3 eV for Cr, +0.3 to +0.4 eV for Fe and +0.2 to +0.9 eV for Co (at most 0.3%), and no other element was tested. A distance between such a line and another element's has that error too, and shifts between like compounds should be surer. On the molecules by which we chose the PAW files, r²SCAN's shifts differed on average from those of all-electron PySCF, whose whole core relaxes, by 0.19 eV for Ta (6%; 3 molecules; 0.07 eV in the final-state part alone), 0.04 eV for N (1%; 8 molecules; 0.02 eV in the final-state part alone), 0.05 eV for C (1%; 10 molecules; 0.03 eV in the final-state part alone), 0.04 eV for Hf (2%; 3 molecules; 0.25 eV in the final-state part alone) and 0.03 eV for O (2%; 8 molecules; 0.05 eV in the final-state part alone). In tests on a few insulators and semiconductors, a line moved by 0.03 eV on average and 0.16 at most with the holes twice as far apart, at the same coverage (21 holes, in PBEsol); by 0.03 eV on average and 0.10 at most with a thicker slab (9 holes, in PBEsol); by 0.01 eV on average and 0.08 at most with a finer k-mesh (15 holes, in PBEsol); by 0.03 eV on average and 0.13 at most with a cutoff of 600 eV and exact projectors (9 holes, in r²SCAN). Between our thin slabs of one compound, the distance of the substrate's own lines from each other varies by up to about 0.4 eV (0.7 in SrTiO₃). No shift of a surface species from a free molecule was checked against measurements, and such a one also has the error of the face's vacuum level. The lines are for this coverage, and include the field of the species in the other cells. In three PBEsol tests outside metals, a quarter of the coverage moved a line by 0.14 to 0.37 eV, or 14 to 27% of the species' change to the vacuum level. A line also depends on its structure: bonds 0.02 Å shorter moved one molecule's Hf 4f by 0.22 eV.", "substrate": {"about": "Its own lines are of a hole on one atom near the clean slab's middle, which is only 5 Å under its outermost atoms, moved by their initial-state shifts to the mean of that element's atoms there.", "binding_energy_eV": {"Hf 4f7/2": {"r²SCAN": 21.33, "HSE06": 21.31, "PBEsol": 20.97}, "O 1s": {"r²SCAN": 535.2, "HSE06": 535.2, "PBEsol": 535.35}}, "standard_deviation_of_those_atoms'_levels_in_r²SCAN_eV": {"Hf": 0.05, "O": 0.21}, "electronic_permittivity_in_the_slab's_middle_in_r²SCAN": 4.5, "change_of_the_vacuum_level_from_the_clean_face's_in_r²SCAN_eV": -0.82}, "lines": [{"line": "Ta 4f7/2", "atom": "Ta1", "which_is": "Ta in C12H29N3Ta, bonded to 3 N, and to 2 O of the surface", "atoms_like_it_with_itself": 1, "bond_lengths_ang": {"N": [1.94, 2.02, 2.09], "surface O": [1.86, 2.16]}, "height_over_the_clean_face's_outermost_heavy_atom_ang": 0.8, "binding_energy_eV": {"r²SCAN": 30.03, "HSE06": 30.01, "PBEsol": 29.56}, "shifts": [{"from": "free Ta(NtBu)(NEt2)3's Ta bonded to 4 N", "eV": {"r²SCAN": 1.19, "HSE06": 1.29, "PBEsol": 1.11}, "initial-state_part_in_r²SCAN_eV": 2.16, "final-state_part_in_r²SCAN_eV": -0.97}], "in_r²SCAN": {"bader_charge_without_and_with_the_hole_e": [2.6, 2.36], "species'_gain_of_bader_electrons_with_the_hole": 0.43, "correction_for_the_hole's_images_already_included_eV": 2.78}}, {"line": "N 1s", "atom": "N2", "which_is": "N in C12H29N3Ta, bonded to C and Ta, and to Hf of the surface", "atoms_like_it_with_itself": 1, "bond_lengths_ang": {"C": [1.5], "Ta": [1.94], "surface Hf": [2.24]}, "height_over_the_clean_face's_outermost_heavy_atom_ang": 0.7, "binding_energy_eV": {"r²SCAN": 401.45, "HSE06": 401.53, "PBEsol": 401.65}, "shifts": [{"from": "free Ta(NtBu)(NEt2)3's N bonded to C and Ta", "eV": {"r²SCAN": -0.11, "HSE06": -0.08, "PBEsol": -0.14}, "initial-state_part_in_r²SCAN_eV": 0.96, "final-state_part_in_r²SCAN_eV": -1.07}], "in_r²SCAN": {"bader_charge_without_and_with_the_hole_e": [-1.37, -1.22], "species'_gain_of_bader_electrons_with_the_hole": 0.3, "correction_for_the_hole's_images_already_included_eV": 2.74}}, {"line": "C 1s", "atom": "C3", "which_is": "C in C12H29N3Ta, bonded to 2 H, N and C", "atoms_like_it_with_itself": 4, "bond_lengths_ang": {"H": [1.09, 1.09], "N": [1.48], "C": [1.52]}, "height_over_the_clean_face's_outermost_heavy_atom_ang": 1.5, "binding_energy_eV": {"r²SCAN": 290.38, "HSE06": 290.44, "PBEsol": 290.35}, "shifts": [{"from": "free Ta(NtBu)(NEt2)3's C bonded to 2 H, N and C (the mean of 6 such atoms, at 290.82 eV in r²SCAN, which lie from 290.63 to 291.03)", "eV": {"r²SCAN": -0.44, "HSE06": -0.42, "PBEsol": -0.49}, "initial-state_part_in_r²SCAN_eV": 0.59, "final-state_part_in_r²SCAN_eV": -1.03}], "in_r²SCAN": {"bader_charge_without_and_with_the_hole_e": [0.38, -0.77], "species'_gain_of_bader_electrons_with_the_hole": 0.16, "range_of_the_like_atoms'_initial-state_shifts_from_this_one_eV": [-0.28, 0.37], "correction_for_the_hole's_images_already_included_eV": 2.8}}, {"line": "N 1s", "atom": "N4", "which_is": "N in C12H29N3Ta, bonded to 2 C and Ta, and to Hf of the surface", "atoms_like_it_with_itself": 1, "bond_lengths_ang": {"C": [1.48, 1.49], "Ta": [2.09], "surface Hf": [2.66]}, "height_over_the_clean_face's_outermost_heavy_atom_ang": 0.8, "binding_energy_eV": {"r²SCAN": 402.95, "HSE06": 403.07, "PBEsol": 403.08}, "shifts": [{"from": "free Ta(NtBu)(NEt2)3's N bonded to 2 C and Ta", "eV": {"r²SCAN": 0.13, "HSE06": 0.21, "PBEsol": 0.1}, "initial-state_part_in_r²SCAN_eV": 1.15, "final-state_part_in_r²SCAN_eV": -1.02}], "in_r²SCAN": {"bader_charge_without_and_with_the_hole_e": [-1.29, -1.2], "species'_gain_of_bader_electrons_with_the_hole": 0.22, "correction_for_the_hole's_images_already_included_eV": 2.76}}, {"line": "N 1s", "atom": "N5", "which_is": "N in C12H29N3Ta, bonded to 2 C and Ta", "atoms_like_it_with_itself": 1, "bond_lengths_ang": {"C": [1.47, 1.48], "Ta": [2.02]}, "height_over_the_clean_face's_outermost_heavy_atom_ang": 2.6, "binding_energy_eV": {"r²SCAN": 402.99, "HSE06": 403.06, "PBEsol": 403.17}, "shifts": [{"from": "free Ta(NtBu)(NEt2)3's N bonded to 2 C and Ta", "eV": {"r²SCAN": 0.18, "HSE06": 0.2, "PBEsol": 0.18}, "initial-state_part_in_r²SCAN_eV": 1.14, "final-state_part_in_r²SCAN_eV": -0.96}], "in_r²SCAN": {"bader_charge_without_and_with_the_hole_e": [-1.24, -1.17], "species'_gain_of_bader_electrons_with_the_hole": 0.22, "correction_for_the_hole's_images_already_included_eV": 2.91}}, {"line": "C 1s", "atom": "C6", "which_is": "C in C12H29N3Ta, bonded to N and 3 C", "atoms_like_it_with_itself": 1, "bond_lengths_ang": {"N": [1.5], "C": [1.53, 1.54, 1.55]}, "height_over_the_clean_face's_outermost_heavy_atom_ang": 1.7, "binding_energy_eV": {"r²SCAN": 290.66, "HSE06": 290.75, "PBEsol": 290.73}, "shifts": [{"from": "free Ta(NtBu)(NEt2)3's C bonded to N and 3 C", "eV": {"r²SCAN": -0.15, "HSE06": -0.14, "PBEsol": -0.2}, "initial-state_part_in_r²SCAN_eV": 0.89, "final-state_part_in_r²SCAN_eV": -1.04}], "in_r²SCAN": {"bader_charge_without_and_with_the_hole_e": [0.42, -0.66], "species'_gain_of_bader_electrons_with_the_hole": 0.19, "correction_for_the_hole's_images_already_included_eV": 2.84}}, {"line": "C 1s", "atom": "C7", "which_is": "C in C12H29N3Ta, bonded to 3 H and C", "atoms_like_it_with_itself": 7, "bond_lengths_ang": {"H": [1.09, 1.09, 1.09], "C": [1.52]}, "height_over_the_clean_face's_outermost_heavy_atom_ang": 2.5, "binding_energy_eV": {"r²SCAN": 289.91, "HSE06": 289.94, "PBEsol": 289.9}, "shifts": [{"from": "free Ta(NtBu)(NEt2)3's C bonded to 3 H and C (the mean of 6 such atoms, at 290.05 eV in r²SCAN, which lie from 289.90 to 290.23)", "eV": {"r²SCAN": -0.14, "HSE06": -0.12, "PBEsol": -0.17}, "initial-state_part_in_r²SCAN_eV": 0.69, "final-state_part_in_r²SCAN_eV": -0.83}], "in_r²SCAN": {"bader_charge_without_and_with_the_hole_e": [-0.01, -1.1], "species'_gain_of_bader_electrons_with_the_hole": 0.11, "range_of_the_like_atoms'_initial-state_shifts_from_this_one_eV": [-0.34, 0.25], "correction_for_the_hole's_images_already_included_eV": 2.94}}, {"line": "Hf 4f7/2", "atom": "Hf8", "which_is": "surface Hf bonded to 6 O, and to N of the species", "atoms_like_it_with_itself": 2, "bond_lengths_ang": {"O": [2.05, 2.16, 2.16, 2.18, 2.2, 2.22], "species N": [2.24]}, "height_over_the_clean_face's_outermost_heavy_atom_ang": -1.5, "binding_energy_eV": {"r²SCAN": 21.2, "HSE06": 21.19, "PBEsol": 20.84}, "shifts": [{"from": "the substrate's own line", "eV": {"r²SCAN": -0.13, "HSE06": -0.12, "PBEsol": -0.13}, "initial-state_part_in_r²SCAN_eV": -0.07, "final-state_part_in_r²SCAN_eV": -0.06}], "in_r²SCAN": {"bader_charge_without_and_with_the_hole_e": [2.64, 2.75], "range_of_the_like_atoms'_initial-state_shifts_from_this_one_eV": [0.0, 0.26], "correction_for_the_hole's_images_already_included_eV": 2.58}}, {"line": "O 1s", "atom": "O9", "which_is": "surface O bonded to 3 Hf, and to Ta of the species", "atoms_like_it_with_itself": 1, "bond_lengths_ang": {"Hf": [2.18, 2.22, 2.27], "species Ta": [2.16]}, "height_over_the_clean_face's_outermost_heavy_atom_ang": -1.3, "binding_energy_eV": {"r²SCAN": 535.19, "HSE06": 535.23, "PBEsol": 535.31}, "shifts": [{"from": "the substrate's own line", "eV": {"r²SCAN": -0.01, "HSE06": 0.04, "PBEsol": -0.03}, "initial-state_part_in_r²SCAN_eV": 0.05, "final-state_part_in_r²SCAN_eV": -0.06}], "in_r²SCAN": {"bader_charge_without_and_with_the_hole_e": [-1.35, -0.84], "correction_for_the_hole's_images_already_included_eV": 2.6}}, {"line": "O 1s", "atom": "O10", "which_is": "surface O bonded to Hf, and to Ta of the species", "atoms_like_it_with_itself": 1, "bond_lengths_ang": {"Hf": [2.06], "species Ta": [1.86]}, "hydrogen_bonds": ["accepted from O, 1.93 Å from the H"], "height_over_the_clean_face's_outermost_heavy_atom_ang": 0.0, "binding_energy_eV": {"r²SCAN": 535.3, "HSE06": 535.3, "PBEsol": 535.43}, "shifts": [{"from": "the substrate's own line", "eV": {"r²SCAN": 0.1, "HSE06": 0.11, "PBEsol": 0.09}, "initial-state_part_in_r²SCAN_eV": 0.21, "final-state_part_in_r²SCAN_eV": -0.11}], "in_r²SCAN": {"bader_charge_without_and_with_the_hole_e": [-1.18, -0.73], "correction_for_the_hole's_images_already_included_eV": 2.68}}], "agreement_of_the_functionals": {"shifts_whose_sign_they_agree_on": 6, "shifts_whose_sign_they_disagree_on": 0, "other_shifts_within_0.1_eV_of_zero_in_one_or_more": 4, "their_mean_span": "0.06 eV, or 25% of the shifts' mean size"}, "clean_face's_top_atoms'_binding_energies_in_r²SCAN_eV": ["O bonded to H and Hf, 0.0 Å deep: 535.96", "Hf bonded to 7 O, 1.9 Å deep: 21.28", "Hf bonded to 7 O, 2.2 Å deep: 21.59", "O bonded to H and 2 Hf, 0.6 Å deep: 536.22", "O bonded to 3 Hf, 1.3 Å deep: 534.75", "O bonded to 3 Hf, 1.2 Å deep: 535.15", "Hf bonded to 6 O, 1.9 Å deep: 21.52", "O bonded to 4 Hf, 2.8 Å deep: 535.51", "O bonded to 3 Hf, 2.0 Å deep: 534.75", "O bonded to 3 Hf, 1.7 Å deep: 535.11", "O bonded to 3 Hf, 3.2 Å deep: 535.19"], "structure": {"about": "In Å, with z along the outward normal. The atoms with lines are numbered, and the rest of the species and the slab's nearest atoms follow.", "cell_ang": [[11.87, 0.0, 0.0], [-4.945, 11.033, 0.0], [0.0, 0.0, 27.0]], "atoms": ["Ta1 0.00 0.00 0.00", "N2 0.86 1.74 -0.15", "C3 0.37 -2.89 0.72", "N4 1.08 -1.79 0.03", "N5 -0.94 -0.15 1.78", "C6 1.13 2.78 0.89", "C7 -3.23 0.85 1.66", "Hf8 1.52 1.91 -2.28", "O9 0.59 -0.09 -2.08", "O10 -1.64 -0.14 -0.85", "C -0.17 3.14 1.62", "C 1.70 4.13 0.38", "C 2.21 2.23 1.83", "H -0.89 3.53 0.90", "H 0.02 3.91 2.38", "H -0.61 2.28 2.10", "H 2.05 4.69 1.25", "H 0.92 4.72 -0.09", "H 2.57 4.00 -0.26", "H 3.16 2.17 1.29", "H 1.97 1.24 2.19", "H 2.35 2.89 2.70", "C 1.07 -4.24 0.66", "C 2.49 -1.62 0.48", "C 2.68 -1.54 1.99", "H 0.35 -5.05 0.75", "H 1.82 -4.37 1.44", "H 1.63 -4.33 -0.28", "H 0.20 -2.62 1.77", "H -0.62 -2.98 0.26", "H 3.09 -2.45 0.10", "H 2.88 -0.72 0.01", "H 2.46 -2.48 2.49", "H 3.72 -1.28 2.20", "H 2.06 -0.77 2.45", "C -0.35 -1.16 4.03", "C -0.45 0.08 3.15", "C -2.40 -0.42 1.82", "H -0.10 -0.86 5.05", "H 0.44 -1.83 3.68", "H -1.28 -1.72 4.06", "H 0.51 0.58 3.12", "H -1.13 0.80 3.64", "H -2.66 -1.14 1.05", "H -2.64 -0.89 2.78", "H -4.30 0.61 1.71", "H -3.01 1.57 2.44", "H -3.02 1.31 0.69", "H -2.51 -1.85 -1.09", "O 2.81 3.45 -2.71", "Hf -1.50 0.32 -2.86", "O 4.00 -4.14 -0.85", "H 3.15 -5.62 -1.08", "O 2.50 0.86 -3.89", "O 0.45 3.78 -2.10", "Hf 1.06 -2.16 -2.61", "O 3.37 1.08 -1.46", "O -0.23 1.87 -3.60", "O 4.64 3.38 -0.79", "H 4.85 -4.20 -0.41", "O -0.22 -3.72 -2.01", "H 3.88 1.80 -1.02", "O 2.16 -3.94 -2.70", "O 2.60 -6.35 -1.47", "O -1.01 -1.66 -3.42", "Hf 0.89 -5.56 -2.50", "O 3.08 -1.57 -2.51", "O -3.46 -0.25 -2.83", "Hf 1.72 5.28 -2.76", "O -3.03 -2.60 -1.44", "H 5.49 3.34 -0.34", "O -2.57 2.13 -2.61"]}, "run_times": ["the ground state of a slab in VASP, in PBEsol and then r²SCAN and then HSE06, with its answer to a field (170 atoms): 3,897 s on 16 vCPUs (Intel Xeon).", "a core hole of a slab in VASP, in PBEsol and then r²SCAN and then HSE06, 10 runs (170 atoms): 2,598 to 4,294 s each on 16 vCPUs (AMD EPYC, Intel Xeon)."]}